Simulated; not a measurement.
{"formula": "MgTa2N3", "space_group": "P6_3/mcm", "property": "band gap", "method": {"name": "HSE06, without phonons or spin–orbit coupling, but for the values that name the coupling", "program": "dft"}, "notes": ["The change that spin–orbit coupling makes to the gap is from HSE06 made self-consistent with it.", "In our tests on 16 gaps under 4 eV, HSE06 with the coupling was 0.2 eV narrower than measured on average, and it can be 1 eV narrower in an ionic crystal."], "caution": "Some of these results are doubtful; see the notes after them.", "values": {"band_gap_eV": 0.16, "gap_type": "direct", "valence_top_at": "Γ", "conduction_bottom_at": "Γ", "least_direct_gap_eV": 0.16, "band_gap_with_spin_orbit_eV": 0.0}, "structure": {"cell": {"a": 5.207, "c": 10.445}, "sites": [["Mg", "4d", "1/3", "2/3", 0], ["Ta", "2b", 0, 0, 0], ["Ta", "6g", 0.3359, 0, 0.25], ["N", "12k", 0.3288, 0, 0.6197]], "relaxed_in": "r²SCAN", "starting_structure": "a calculated one from the Materials Project"}, "ground_state": {"method": "r²SCAN", "program": "dft", "energy_above_hull_meV_per_atom": 0, "band_gap_eV": 0.0, "band_gap_with_spin_orbit_eV": 0.0, "magnetic_order": "none"}, "notes_on_the_results": {"notes": ["With the coupling, any gap is under 0.05 eV.", "The remaining notes are on the crystal's structure and ground state.", "The ground state's bands, in r²SCAN, touch or overlap only slightly, and that functional can close a real gap."], "on_the_method": {"known_error": "In our tests on 27 semiconductors to which it gave under 1 eV, HSE06 missed the measured gap by 0.2 eV on average."}}, "run_times": {"this_property": ["HSE06 single point with band energies, 3 runs (24 atoms, 75 k-points, bands at 3 k-points): 28 s to 2.3 min each on 16 vCPUs, summing to 4.1 min.", "HSE06 single point (24 atoms, 75 k-points): 25 s on 16 vCPUs (AMD EPYC).", "HSE06+SOC single point with band energies, 2 runs (24 atoms, 75 k-points): 5.3 min (bands at 1 k-point) and 7.1 min (bands at 3 k-points) on 32 vCPUs (AMD EPYC).", "Together these used 7.8 vCPU-hours."]}}